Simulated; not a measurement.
{"formula": "KPbMoF6", "space_group": "P-31c", "property": "magnetocrystalline anisotropy and orbital moments", "method": {"name": "r²SCAN with spin–orbit coupling, in the projected form, by second variation", "program": "dft", "known_error": "On insulators with first-row d³ or high-spin d⁵ ions in our tests, it missed the measured anisotropy by up to 0.35 meV per magnetic atom. On eight of those in the DFT code, second variation missed by up to 0.13 meV, which was half of that crystal's measured value, and gave the wrong sign for one with a tiny anisotropy. r²SCAN has no unique form for spins that can tilt. On 60 random magnets with small cells, in the DFT code but with older PAW data and coarser k-meshes, the spin–orbit part in its multicollinear form, which we trust less, differed from the projected form's by a median of 21%, and had the other sign for 6. In the projected form, second variation came within 10% of self-consistent runs for 56 of the 58 of those that had both."}, "notes": ["These values belong to the calculated collinear order, which may well not be the real one, and another order would have others.", "The anisotropy field is 2K/M, the magnetic hardness is √(K/μ₀M²), and the bound on the energy product is for a coercivity as large as that field.", "With so heavy an element, second variation can be a third off a self-consistent result.", "With 4d and 5d ions we have set three insulators against measurements, whose sizes are uncertain by a factor of two or three. For SrRu₂O₆ and NaOsO₃ r²SCAN gave the measured easy axis, but a smaller size, by up to about five times, or fifteen with canting left out. For (NH₄)₂ReF₆, with rubidium standing in for its ammonium, it gave about twice the size that a powder's susceptibility suggests, and the other sign.", "The anisotropy is for 0 K, and includes the dipolar energy. We haven't tested the orbital moments against measurements.", "The remaining notes are on the crystal's structure and ground state.", "The gap in r²SCAN+U may be too narrow, but a U on Mo or W can also open a gap in a crystal that is really a metal.", "r²SCAN+U can choose the wrong magnetic order, or give one to a crystal that really has none."], "caution": "The crystal's structure or ground state is in some doubt; see the notes after the results.", "values": {"anisotropy_constant_MJ_per_m3": 0.79, "anisotropy_energy_meV_per_magnetic_atom": 0.8, "easy_axis": "c", "direction_is_clear_of_the_known_error": true, "anisotropy_field_T": 9.2, "magnetic_hardness_parameter": 4.64, "bound_on_the_energy_product_kJ_per_m3": 9, "spin_magnetisation_T": 0.21, "orbital_moments_μB": {"spins along c": {"Mo": -0.083}, "spins along [1 −1 0]": {"Mo": -0.073}}}, "structure": {"cell": {"a": 6.24, "c": 9.659}, "sites": [["K", "2b", 0, 0, 0], ["Pb", "2c", "1/3", "2/3", 0.25], ["Mo", "2d", "2/3", "1/3", 0.25], ["F", "12i", 0.0467, 0.3874, 0.6376]], "relaxed_in": "r²SCAN+U (U = 2.7 eV on Mo)", "starting_structure": "a calculated one from the Alexandria database"}, "ground_state": {"method": "r²SCAN+U", "program": "dft", "energy_above_hull_meV_per_atom": 41, "magnetic_order": "ferromagnetic", "kind_of_order_is_decided_in_this_method": false}, "notes_on_the_results": {"notes": ["Spin–orbit coupling is added to the collinear state by second variation. In r²SCAN the spin moments within atomic spheres are Mo 1.74, F 0.04 μB. This calculation leaves out the U, so its moments and gap differ from the ground state's. Without spin–orbit coupling, and on a rough k-mesh, the gap is about 2.4 eV.", "The easy axis is c. Spins at right angles to it, along [1 −1 0], cost 0.80 meV per magnetic atom more, so K = 0.79 MJ/m³.", "In meV per magnetic atom, the energy along [1 −1 0] less that along c is made of +0.80 from spin–orbit coupling in second variation and +0.00 from the dipolar fields between the atoms (without a sample's shape). Half the change in each element's spin–orbit energy is K +0.00, Pb −0.04, Mo +0.83, F +0.01. That splits what two elements cause together equally between them, and would add up to the first part if second order were exact.", "Orbital moments are means over a site's atoms, projected on orthogonalised (Löwdin) atomic orbitals, in second variation, and positive where parallel to the atom's spin.", "The dipolar part is summed over the spin density of the run without spin–orbit coupling. It leaves out each atom's field on itself, taking an atom to be all the points that lie nearest to it. With touching spheres as the atoms, it would be +0.01 meV per magnetic atom, in place of +0.00.", "In its projected form, r²SCAN sees the spin density only along the direction that is being tested, so a tilt of the spins away from that direction has no exchange field.", "The finest k-mesh has 384 points, with a smearing of 0.05 eV. The directions are compared by their free energies at that smearing. The PAW data and the cutoff, of 627 eV, are the defaults of the DFT code.", "The remaining notes are on the crystal's structure and ground state.", "The magnetic order is undecided, since the lowest states are too close to rank with confidence."]}, "run_times": {"this_property": ["r²SCAN single point (18 atoms, 48 k-points, spin-polarised): 15 s on 4 vCPUs (Intel Xeon).", "NumPy and SciPy, dipolar sum over the spin density: 16 s on 4 vCPUs (Intel Xeon).", "r²SCAN single point with force-theorem magnetic anisotropy, continued from the converged state (18 atoms, 48 k-points, 384-point k-mesh for the non-self-consistent bands, spin-polarised): 1.8 min on 4 vCPUs (Intel Xeon).", "Together these used 9.1 vCPU-minutes."]}}